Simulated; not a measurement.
{"formula": "NiPS4", "space_group": "C2/m", "property": "band gap", "method": {"name": "HSE06, without phonons or spin–orbit coupling", "program": "dft", "known_error": "In our tests HSE06 and r²SCAN disagreed on which magnets are half-metals, as on Co₂MnSi and Co₂FeSi, and we have no test of one spin's gap against measurement."}, "notes": ["HSE06 exaggerates a metal's splitting of the spins, and can make a half-metal of one that really has no such gap, or no moments.", "The calculation keeps the crystal's symmetry, so it could miss a gap that needs orbitals or charges to order, or atoms to pair.", "The remaining notes are on the crystal's structure and ground state.", "Without a U, r²SCAN+rVV10 can turn an insulating sulfide or selenide with moments into a metal, as r²SCAN did GaV₄S₈ in our tests, though most such metals had no gap in HSE06 either.", "r²SCAN+rVV10 can give a metal moments that are too large, or that the real one lacks, and can choose the wrong order."], "caution": "The crystal's structure or ground state is in some doubt; see the notes after the results.", "values": {"band_gap_eV": 0.0, "gap_of_one_spin_eV": 1.28, "sizes_of_the_largest_moments_within_atomic_spheres_μB": {"Ni": 1.0}}, "structure": {"cell": {"a": 12.619, "b": 3.256, "c": 5.602, "beta": 115.15}, "sites": [["Ni", "2a", 0, 0, 0], ["P", "2d", 0, 0.5, 0.5], ["S", "4i", 0.1144, 0, 0.7747], ["S", "4i", 0.3901, 0, 0.716]], "relaxed_in": "r²SCAN+rVV10", "starting_structure": "a calculated one from the Alexandria database"}, "ground_state": {"method": "r²SCAN+rVV10", "program": "dft", "energy_above_hull_meV_per_atom": 94, "band_gap_eV": 0.0, "magnetic_order": "ferromagnetic", "kind_of_order_is_decided_in_this_method": false}, "notes_on_the_results": {"notes": ["It is a half-metal in HSE06: the minority spin has a gap of 1.28 eV, with the Fermi level about 0.8 eV above the gap's lower edge.", "In r²SCAN+rVV10 it is a half-metal too.", "The remaining notes are on the crystal's structure and ground state.", "The magnetic order is undecided, since the lowest states are too close to rank with confidence."]}, "run_times": {"this_property": ["HSE06 single point with band energies, 2 runs (6 atoms, 135 k-points, bands at 14 k-points, spin-polarised): 32 to 35 s each on 16 vCPUs (AMD EPYC).", "PBEsol+U single point, 6 runs (6 atoms, 36 k-points, spin-polarised): 4 to 6 s each on 4 vCPUs (AMD EPYC), summing to 30 s.", "PBEsol+U search for the lowest filling of the orbitals (6 atoms, 36 k-points, spin-polarised, light settings): 5 s on 4 vCPUs (AMD EPYC).", "Together these used 20 vCPU-minutes."]}}